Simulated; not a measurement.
{"formula": "Y2Se3", "space_group": "Fddd", "property": "infrared spectrum", "method": {"name": "r²SCAN+rVV10, from the harmonic vibrations at Γ and the Born charges, with the response to a field in r²SCAN", "program": "dft", "known_error": "In our tests of r²SCAN on 200 measured infrared and Raman lines of 41 crystals, half of the frequencies were within 1.6% and nine in ten within 7%, soft ones worst, but no intensity was compared with a measurement."}, "notes": ["By symmetry, the optical modes are 6Ag + 7B1g + 9B2g + 8B3g, seen in Raman spectra alone; 6B1u + 8B2u + 7B3u, seen in infrared spectra alone; and 6Au, seen in neither.", "Only a few kinds of bond are examined in naming a mode's motion, so it may also stretch others.", "The lines are at their harmonic, transverse frequencies. Stability away from Γ wasn't calculated. Intensities are areas, averaged over directions and for a mole of the formula as it's written. A relative one has the largest as 100, and is null where symmetry forbids the line. Brackets give the direction of the field that is absorbed. Only the main shares of the kinetic energy are given.", "The remaining notes are on the crystal's structure and ground state.", "The gap in r²SCAN+rVV10 is typically 20 to 30% too narrow, by our tests."], "caution": "Some of these results are doubtful; see the notes after them.", "structure": {"origin_choice": 2, "cell": {"a": 8.176, "b": 11.46, "c": 24.404}, "sites": [["Y", "16g", 0.125, 0.125, 0.0409], ["Y", "16g", 0.125, 0.125, 0.3779], ["Se", "16e", 0.368, 0.125, 0.125], ["Se", "32h", 0.1178, 0.3729, 0.2063]], "relaxed_in": "r²SCAN+rVV10", "starting_structure": "a calculated one from the Materials Project"}, "values": {"infrared_active_lines": 21, "strongest_line_cm-1": 156, "its_intensity_km_per_mol": 344, "total_intensity_km_per_mol": 1772, "highest_polar_longitudinal_frequency_cm-1": 250, "lines": [{"frequency_cm-1": 44, "symmetry": "B2g", "relative_intensity": null, "raman_active": true, "kinetic_energy": "Y 52%, Se 48%"}, {"frequency_cm-1": 65, "symmetry": "B3g", "relative_intensity": null, "raman_active": true, "kinetic_energy": "Se 51%, Y 49%"}, {"frequency_cm-1": 72, "symmetry": "B3u (∥ a)", "relative_intensity": 0, "raman_active": false, "kinetic_energy": "Se 66%, Y 34%"}, {"frequency_cm-1": 75, "symmetry": "B3g", "relative_intensity": null, "raman_active": true, "kinetic_energy": "Se 50%, Y 50%"}, {"frequency_cm-1": 76, "symmetry": "B2u (∥ b)", "relative_intensity": 0, "raman_active": false, "kinetic_energy": "Y 53%, Se 47%"}, {"frequency_cm-1": 81, "symmetry": "B1g", "relative_intensity": null, "raman_active": true, "kinetic_energy": "Se 58%, Y 42%"}, {"frequency_cm-1": 92, "symmetry": "B2u (∥ b)", "relative_intensity": 4, "raman_active": false, "kinetic_energy": "Y 54%, Se 46%"}, {"frequency_cm-1": 94, "symmetry": "B2g", "relative_intensity": null, "raman_active": true, "kinetic_energy": "Y 52%, Se 48%"}, {"frequency_cm-1": 94, "symmetry": "B3u (∥ a)", "relative_intensity": 0, "raman_active": false, "kinetic_energy": "Y 56%, Se 44%"}, {"frequency_cm-1": 96, "symmetry": "Ag", "relative_intensity": null, "raman_active": true, "kinetic_energy": "Y 54%, Se 46%"}, {"frequency_cm-1": 96, "symmetry": "Au", "relative_intensity": null, "raman_active": false, "kinetic_energy": "Y 55%, Se 45%"}, {"frequency_cm-1": 98, "symmetry": "B1g", "relative_intensity": null, "raman_active": true, "kinetic_energy": "Se 65%, Y 35%"}, {"frequency_cm-1": 101, "symmetry": "B2g", "relative_intensity": null, "raman_active": true, "kinetic_energy": "Se 55%, Y 45%"}, {"frequency_cm-1": 104, "symmetry": "B3g", "relative_intensity": null, "raman_active": true, "kinetic_energy": "Se 75%, Y 25%"}, {"frequency_cm-1": 114, "symmetry": "Au", "relative_intensity": null, "raman_active": false, "kinetic_energy": "Se 72%, Y 28%"}, {"frequency_cm-1": 115, "symmetry": "B2u (∥ b)", "relative_intensity": 13, "raman_active": false, "kinetic_energy": "Se 68%, Y 32%"}, {"frequency_cm-1": 117, "symmetry": "Ag", "relative_intensity": null, "raman_active": true, "kinetic_energy": "Se 76%, Y 24%"}, {"frequency_cm-1": 119, "symmetry": "B2g", "relative_intensity": null, "raman_active": true, "kinetic_energy": "Se 75%, Y 25%"}, {"frequency_cm-1": 122, "symmetry": "B1u (∥ c)", "relative_intensity": 9, "raman_active": false, "kinetic_energy": "Se 78%, Y 22%"}, {"frequency_cm-1": 132, "symmetry": "B3u (∥ a)", "relative_intensity": 19, "raman_active": false, "kinetic_energy": "Y 56%, Se 44%"}, {"frequency_cm-1": 133, "symmetry": "B3g", "relative_intensity": null, "raman_active": true, "kinetic_energy": "Y 50%, Se 50%"}, {"frequency_cm-1": 133, "symmetry": "B1u (∥ c)", "relative_intensity": 1, "raman_active": false, "kinetic_energy": "Se 96%"}, {"frequency_cm-1": 136, "symmetry": "B1g", "relative_intensity": null, "raman_active": true, "kinetic_energy": "Se 95%"}, {"frequency_cm-1": 137, "symmetry": "Au", "relative_intensity": null, "raman_active": false, "kinetic_energy": "Se 91%"}, {"frequency_cm-1": 140, "symmetry": "B3g", "relative_intensity": null, "raman_active": true, "kinetic_energy": "Se 55%, Y 45%", "motion": "stretches Y–Se"}, {"frequency_cm-1": 140, "symmetry": "B2u (∥ b)", "relative_intensity": 0, "raman_active": false, "kinetic_energy": "Se 89%"}, {"frequency_cm-1": 141, "symmetry": "B3u (∥ a)", "relative_intensity": 17, "raman_active": false, "kinetic_energy": "Se 72%, Y 28%"}, {"frequency_cm-1": 142, "symmetry": "B2g", "relative_intensity": null, "raman_active": true, "kinetic_energy": "Se 77%, Y 23%"}, {"frequency_cm-1": 143, "symmetry": "Ag", "relative_intensity": null, "raman_active": true, "kinetic_energy": "Se 86%"}, {"frequency_cm-1": 149, "symmetry": "B1g", "relative_intensity": null, "raman_active": true, "kinetic_energy": "Se 81%, Y 19%"}, {"frequency_cm-1": 151, "symmetry": "B1u (∥ c)", "relative_intensity": 83, "raman_active": false, "kinetic_energy": "Se 68%, Y 32%", "motion": "stretches Y–Se"}, {"frequency_cm-1": 156, "symmetry": "B2u (∥ b)", "relative_intensity": 100, "raman_active": false, "kinetic_energy": "Y 64%, Se 36%", "motion": "stretches Y–Se"}, {"frequency_cm-1": 157, "symmetry": "Au", "relative_intensity": null, "raman_active": false, "kinetic_energy": "Se 69%, Y 31%"}, {"frequency_cm-1": 159, "symmetry": "Ag", "relative_intensity": null, "raman_active": true, "kinetic_energy": "Se 64%, Y 36%", "motion": "stretches Y–Se"}, {"frequency_cm-1": 160, "symmetry": "B2g", "relative_intensity": null, "raman_active": true, "kinetic_energy": "Y 57%, Se 43%", "motion": "stretches Y–Se"}, {"frequency_cm-1": 161, "symmetry": "B3u (∥ a)", "relative_intensity": 99, "raman_active": false, "kinetic_energy": "Se 61%, Y 39%", "motion": "stretches Y–Se"}, {"frequency_cm-1": 162, "symmetry": "B1u (∥ c)", "relative_intensity": 41, "raman_active": false, "kinetic_energy": "Se 77%, Y 23%", "motion": "stretches Y–Se"}, {"frequency_cm-1": 163, "symmetry": "B1g", "relative_intensity": null, "raman_active": true, "kinetic_energy": "Se 68%, Y 32%", "motion": "stretches Y–Se"}, {"frequency_cm-1": 169, "symmetry": "B3g", "relative_intensity": null, "raman_active": true, "kinetic_energy": "Se 72%, Y 28%", "motion": "stretches Y–Se"}, {"frequency_cm-1": 174, "symmetry": "Au", "relative_intensity": null, "raman_active": false, "kinetic_energy": "Se 77%, Y 23%", "motion": "stretches Y–Se"}, {"frequency_cm-1": 177, "symmetry": "B2u (∥ b)", "relative_intensity": 27, "raman_active": false, "kinetic_energy": "Se 68%, Y 32%", "motion": "stretches Y–Se"}, {"frequency_cm-1": 178, "symmetry": "B2g", "relative_intensity": null, "raman_active": true, "kinetic_energy": "Se 72%, Y 28%", "motion": "stretches Y–Se"}, {"frequency_cm-1": 179, "symmetry": "Ag", "relative_intensity": null, "raman_active": true, "kinetic_energy": "Se 55%, Y 45%"}, {"frequency_cm-1": 179, "symmetry": "B2u (∥ b)", "relative_intensity": 18, "raman_active": false, "kinetic_energy": "Se 71%, Y 29%", "motion": "stretches Y–Se"}, {"frequency_cm-1": 180, "symmetry": "B3u (∥ a)", "relative_intensity": 11, "raman_active": false, "kinetic_energy": "Y 66%, Se 34%", "motion": "stretches Y–Se"}, {"frequency_cm-1": 180, "symmetry": "B2g", "relative_intensity": null, "raman_active": true, "kinetic_energy": "Se 69%, Y 31%", "motion": "stretches Y–Se"}, {"frequency_cm-1": 189, "symmetry": "B3g", "relative_intensity": null, "raman_active": true, "kinetic_energy": "Y 70%, Se 30%", "motion": "stretches Y–Se"}, {"frequency_cm-1": 190, "symmetry": "B1g", "relative_intensity": null, "raman_active": true, "kinetic_energy": "Se 93%", "motion": "stretches Y–Se"}, {"frequency_cm-1": 192, "symmetry": "B1u (∥ c)", "relative_intensity": 8, "raman_active": false, "kinetic_energy": "Se 83%, Y 17%", "motion": "stretches Y–Se"}, {"frequency_cm-1": 195, "symmetry": "Ag", "relative_intensity": null, "raman_active": true, "kinetic_energy": "Se 72%, Y 28%", "motion": "stretches Y–Se"}, {"frequency_cm-1": 196, "symmetry": "B1u (∥ c)", "relative_intensity": 35, "raman_active": false, "kinetic_energy": "Y 60%, Se 40%", "motion": "stretches Y–Se"}, {"frequency_cm-1": 207, "symmetry": "B3u (∥ a)", "relative_intensity": 21, "raman_active": false, "kinetic_energy": "Y 78%, Se 22%", "motion": "stretches Y–Se"}, {"frequency_cm-1": 207, "symmetry": "B3g", "relative_intensity": null, "raman_active": true, "kinetic_energy": "Y 82%, Se 18%", "motion": "stretches Y–Se"}, {"frequency_cm-1": 219, "symmetry": "B2u (∥ b)", "relative_intensity": 9, "raman_active": false, "kinetic_energy": "Y 84%, Se 16%", "motion": "stretches Y–Se"}, {"frequency_cm-1": 224, "symmetry": "B2g", "relative_intensity": null, "raman_active": true, "kinetic_energy": "Y 87%", "motion": "stretches Y–Se"}, {"frequency_cm-1": 232, "symmetry": "Au", "relative_intensity": null, "raman_active": false, "kinetic_energy": "Y 53%, Se 47%", "motion": "stretches Y–Se"}, {"frequency_cm-1": 232, "symmetry": "B1g", "relative_intensity": null, "raman_active": true, "kinetic_energy": "Y 59%, Se 41%", "motion": "stretches Y–Se"}]}, "ground_state": {"method": "r²SCAN+rVV10", "program": "dft", "energy_above_hull_meV_per_atom": 0, "magnetic_order": "none"}, "notes_on_the_results": {"notes": ["The second strongest line, at 161 cm⁻¹, is 99% as strong as the strongest, so a small error could make them change places.", "The Born charges, as means over directions and each element's atoms, are 3.77 for Y and −2.51 for Se. A line's dipole needn't follow from the mean Born charges, since their principal values run from 2.51 to 5.49 for Y and from −3.62 to −1.62 for Se."]}, "run_times": {"this_property": ["r²SCAN+rVV10 finite-difference Γ-point phonons with their ground state (20 atoms, 32 k-points): 3.2 min on 16 vCPUs (AMD EPYC).", "r²SCAN DFPT permittivity and Born charges with their ground state (20 atoms, 32 k-points, further k-points of its own for the field's response): 87 s on 16 vCPUs (AMD EPYC).", "Together these used 75 vCPU-minutes."]}}